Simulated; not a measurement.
{"reaction": "Ge2H6 → GeH(GeH3) + H2", "what": "Reductive elimination of H–H from digermane, in the gas", "ligands": {"GeH3": "germyl"}, "about": "Each species is calculated as one uncharged molecule in vacuum, in its lowest form found, whatever its form in a real solid, liquid or vapour. Molecules are chosen to fill series, and some have never been made.", "method": {"program": "Our DFT code, in Gaussian basis sets, with all electrons and scalar relativity (X2C).", "structures": "Shapes, conformers and spins were searched with the learned potential OrbMol-v2. The lowest few of each spin were then relaxed in PBE0-D3(BJ), which also gave the harmonic vibrations. That used x2c-TZVPPall on C and H, and the energies' basis on other atoms.", "energies": "Single points on those structures, each with a search for lower electronic states, in x2c-TZVPPall (quadruple zeta from K on) with added diffuse functions, and with no counterpoise correction. Open shells are unrestricted, and so is a singlet where that lowers it. Each species has the spin that is lowest in ωB97M-V, which is the main method. ωB97M(2) is a double hybrid.", "CCSD(T)": "On restricted Hartree–Fock orbitals, in x2c-TZVPPall, plus MP2's change on going to x2c-QZVPPall with added diffuse functions. Hf to Hg instead have cc-pwCVTZ-PP and cc-pwCVQZ-PP, with core potentials. The valence is correlated, with any shells just under it, and the rest is frozen. It isn't extrapolated to a complete basis.", "ωB97M-V in PySCF": "A repeat in a second code, PySCF, on the same structures, in def2-TZVPPD, which has core potentials beyond Kr and otherwise no relativity.", "thermal_terms": "An ideal gas at 1 bar, of rigid rotors with PBE0-D3(BJ)'s unscaled harmonic vibrations. The entropy of modes under about 100 cm⁻¹ is damped by Grimme's formula. Only one conformer counts, so entropies and free energies of floppy molecules are rough. All the methods share these terms, and the spin–orbit shift.", "charges_and_bond_orders": "Intrinsic charges and spin populations come from our DFT code's own form of intrinsic atomic orbitals, and bond orders are Wiberg–Mayer indices in similar orbitals.", "spin_orbit_coupling": "Only degenerate radicals' first-order lowering is counted, from their PBE0 orbitals, or for a free atom from our DFT code's built-in PBE atom."}, "check_against_measurements": "This reaction counts as unchecked, as the check had too few cases like it. On 16 measured enthalpies of reductive elimination (of H2, CH4, SiH4 or a halogen, mostly from groups 13 and 14), ωB97M-V is off by a mean of 11 kJ/mol (3.7%), and passes the marks that were set beforehand.", "check_of_the_search": "Of 139 random reactions that were searched again, with 2.5 times the effort and other random starts, 0 of 263 species and 2 of 32 saddles came out over 4 kJ/mol lower. The largest fall in a barrier was 41 kJ/mol (13%). The reaction enthalpies moved by a mean of 0.1 kJ/mol (0.04%). That leaves out 1 whose repeat hadn't ended.", "products_less_reactants": {"enthalpy_at_298_K_kJ_per_mol": {"ωB97M-V": 153.3, "PBE0-D3(BJ)": 165.3, "r²SCAN-D4": 168.4, "ωB97M(2)": 163.3, "CCSD(T)": 157.0, "ωB97M-V in PySCF": 165.1}, "agreement": "The 6 values agree on its sign. They span 15 kJ/mol, or 10% of ωB97M-V's.", "its_parts_kJ_per_mol": {"ωB97M-V electronic energy": 165.9, "spin–orbit shift": 0.0, "PBE0-D3(BJ) zero-point energy": -20.6, "heating to 298 K": 8.0}, "PBE0-D3(BJ)_entropy_at_298_K_J_per_mol_K": 142, "ωB97M-V_Gibbs_energy_at_1_bar_kJ_per_mol": {"298 K": 111, "500 K": 82, "700 K": 53}, "D3(BJ)_dispersion's_part_of_PBE0's_value_kJ_per_mol": 2.0}, "barrier": {"path": "One step, in the reactant's spin, in which a hydrogen moves from the centre to the ligand, which leaves. No other mechanism was searched, and one may be faster.", "search": "It's the lowest found in 16 tries with the learned potential OrbMol-v2, refined in PBE0-D3(BJ). It was followed downhill to both sides in PBE0-D3(BJ) too.", "check_against_measurements": "A check on 9 measured activation energies (of β-hydride elimination from alkyls of B, Al and Ga, and of the decay of SiH4, Si2H6 and GeH4) missed its marks, as only 5 gave a saddle in PBE0. With ωB97M-V added for such saddles, 9 of the same cases give one, and ωB97M-V is off by a mean of 10 kJ/mol (6.3%), and most on Si2H6, whose saddle lies under its products. Its changes between like molecules are 83% off, and too few are clear for a verdict.", "from_the_separate_reactants_to_the_saddle_without_tunnelling": {"enthalpy_at_298_K_kJ_per_mol": {"ωB97M-V": 189.8, "PBE0-D3(BJ)": 181.0, "r²SCAN-D4": 175.2, "ωB97M(2)": 197.6, "CCSD(T)": 188.5, "ωB97M-V in PySCF": 194.2}, "agreement": "The 6 values agree on its sign. They span 22 kJ/mol, or 12% of ωB97M-V's.", "its_parts_kJ_per_mol": {"ωB97M-V electronic energy": 200.2, "spin–orbit shift": 0.0, "PBE0-D3(BJ) zero-point energy": -10.5, "heating to 298 K": 0.1}, "PBE0-D3(BJ)_entropy_at_298_K_J_per_mol_K": 22, "ωB97M-V_Gibbs_energy_at_1_bar_kJ_per_mol": {"298 K": 183, "500 K": 179, "700 K": 174}, "D3(BJ)_dispersion's_part_of_PBE0's_value_kJ_per_mol": -0.4}, "saddle_in_PBE0-D3(BJ)": {"imaginary_wavenumber_cm⁻¹": 1132, "breaking": [{"bond": "Ge–H", "length_Å": 1.577, "order": 0.75}, {"bond": "Ge–H", "length_Å": 1.699, "order": 0.76}], "forming": [{"bond": "H–H", "length_Å": 1.264, "order": 0.18}], "moving_hydrogen's_intrinsic_charge_e": 0.04, "centre's_intrinsic_charge_e": -0.07, "atoms_Å": "Ge 0.000 0.000 0.000; H -0.641 -1.164 -0.787; H 1.423 -0.902 -0.216; H 1.003 -0.742 0.965; Ge 1.388 1.341 -1.482; H 0.613 2.617 -1.821; H 2.655 1.726 -0.721; H 1.755 0.644 -2.790"}}, "rates": {"method": "Transition-state theory for this one path, with no tunnelling or recrossing. It's capped where the step or its reverse would outrun the collisions of hard spheres 5 Å across. It's the forward rate alone, in the high-pressure limit, so a small molecule at a reactor's pressure can be far slower, and a surface far faster. The rates aren't checked against measurements, and an error of 10 kJ/mol changes one 8-fold at 300 °C. The methods share their entropies, whose error can be tenfold too, and isn't in the spread.", "200 °C": {"log10_of_the_rate_per_s": {"ωB97M-V": -6.8, "PBE0-D3(BJ)": -5.8, "r²SCAN-D4": -5.2, "ωB97M(2)": -7.7, "CCSD(T)": -6.7}, "spread_across_methods_in_powers_of_ten": 2.5, "in_ωB97M-V": {"set_by": "the saddle", "ΔH_kJ_per_mol": 189, "log10_of_the_prefactor_of_exp(−ΔH/RT)_per_s": 14.1}}, "300 °C": {"log10_of_the_rate_per_s": {"ωB97M-V": -3.1, "PBE0-D3(BJ)": -2.3, "r²SCAN-D4": -1.7, "ωB97M(2)": -3.8, "CCSD(T)": -2.9}, "spread_across_methods_in_powers_of_ten": 2.0, "in_ωB97M-V": {"set_by": "the saddle", "ΔH_kJ_per_mol": 189, "log10_of_the_prefactor_of_exp(−ΔH/RT)_per_s": 14.2}}, "400 °C": {"log10_of_the_rate_per_s": {"ωB97M-V": -0.4, "PBE0-D3(BJ)": 0.2, "r²SCAN-D4": 0.7, "ωB97M(2)": -1.0, "CCSD(T)": -0.3}, "spread_across_methods_in_powers_of_ten": 1.7, "in_ωB97M-V": {"set_by": "the saddle", "ΔH_kJ_per_mol": 189, "log10_of_the_prefactor_of_exp(−ΔH/RT)_per_s": 14.2}}}, "species": [{"species": "Ge2H6", "name": "digermane", "formula": "H6Ge2", "spin": "singlet", "starts_relaxed": {"by the learned potential": 16, "by DFT, until clearly higher": 4}, "in_PBE0-D3(BJ)": {"bonds_to_the_centre": [{"ligand": "H", "count": 3, "distances_Å": {"Ge–H": 1.528}, "bond_order": 0.97, "relaxed_force_constant_N_per_m": 267, "ligand's_intrinsic_charge_e": -0.07}, {"ligand": "GeH3", "count": 1, "distances_Å": {"Ge–Ge": 2.407}, "bond_order": 1.0, "relaxed_force_constant_N_per_m": 157, "ligand's_intrinsic_charge_e": 0.0}], "angles_degrees": {"Ge–Ge–H": [110], "H–Ge–H": [109]}, "centre's_charge_e": {"intrinsic": 0.21, "Bader": 1.01}, "dipole_moment_D": 0.0, "highest_filled_level_eV": -8.16, "orbital_gap_eV": 7.85, "zero_point_energy_kJ_per_mol": 121.1, "entropy_at_298_K_J_per_mol_K": 299, "strongest_harmonic_infrared_bands_[cm⁻¹,km/mol]": [[359, 33], [755, 451], [893, 123], [2136, 152], [2154, 460]], "atoms_Å": "Ge 0.000 0.000 0.000; H 0.716 -0.755 -1.120; H -1.397 0.384 -0.487; H -0.142 -0.933 1.202; Ge 1.244 1.969 0.609; H 1.383 2.902 -0.593; H 2.642 1.585 1.092; H 0.530 2.723 1.731"}}, {"species": "GeH(GeH3)", "name": "(germyl)hydridogermanium", "formula": "H4Ge2", "spin": "singlet", "spins_tried": ["singlet", "triplet"], "starts_relaxed": {"by the learned potential": 50, "by DFT, until clearly higher": 7}, "in_PBE0-D3(BJ)": {"bonds_to_the_centre": [{"ligand": "H", "count": 1, "distances_Å": {"Ge–H": 1.59}, "bond_order": 0.97, "relaxed_force_constant_N_per_m": 212, "ligand's_intrinsic_charge_e": -0.1}, {"ligand": "GeH3", "count": 1, "distances_Å": {"Ge–Ge": 2.486}, "bond_order": 1.02, "relaxed_force_constant_N_per_m": 123, "ligand's_intrinsic_charge_e": -0.07}], "angles_degrees": {"Ge–Ge–H": [88]}, "centre's_charge_e": {"intrinsic": 0.16, "Bader": 0.54}, "dipole_moment_D": 0.71, "highest_filled_level_eV": -6.68, "orbital_gap_eV": 3.41, "zero_point_energy_kJ_per_mol": 74.2, "entropy_at_298_K_J_per_mol_K": 310, "strongest_harmonic_infrared_bands_[cm⁻¹,km/mol]": [[778, 235], [1906, 250], [2093, 99], [2105, 122], [2123, 153]], "atoms_Å": "Ge 0.000 0.000 0.000; H -1.464 -0.167 -0.597; Ge -1.034 0.595 2.182; H -0.020 0.929 3.282; H -1.890 -0.574 2.693; H -1.971 1.803 2.038"}}, {"species": "H2", "name": "hydrogen", "formula": "H2", "smiles": "[H][H]", "spin": "singlet"}], "run_times": ["search over shapes, conformers and spins, with the learned potential OrbMol-v2, 3 runs (2 to 8 atoms): 10 to 46 s each on 4 vCPUs (AMD EPYC).", "PBE0-D3(BJ) relaxations and vibrations, in our DFT code, 3 runs (2 to 8 atoms): 3 to 374 s each on 4 vCPUs (AMD EPYC).", "single points in four functionals, with PBE0's charges and bond orders, in our DFT code, 4 runs (2 to 8 atoms): 10 to 90 s each on 4 vCPUs (AMD EPYC).", "CCSD(T) in a triple-zeta basis, and MP2 in a quadruple-zeta one, in our DFT code, 3 runs (6 to 8 atoms): 17 to 26 s each on 8 vCPUs (AMD EPYC).", "CCSD(T) in a triple-zeta basis, and MP2 in a quadruple-zeta one, in our DFT code (2 atoms): 3 s on 4 vCPUs (AMD EPYC).", "search for the saddle point, with the learned potential OrbMol-v2 (8 atoms): 74 s on 4 vCPUs (AMD EPYC).", "PBE0-D3(BJ) saddle search and vibrations, in our DFT code (8 atoms): 239 s on 4 vCPUs (AMD EPYC)."]}